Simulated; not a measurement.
{"formula": "MnRhGe", "space_group": "Ima2", "property": "surface energy and work function", "of": {"face": "(0 1 1)", "terminations": ["2 Rh, with 2 Ge at 0.44 Å, Mn at 0.77 Å and Mn at 1.02 Å beneath it as cut", "Ge, with Mn2Rh2 at 0.12 Å, Ge at 0.28 Å, 2 Rh at 1.59 Å, 2 Ge at 2.01 Å, Mn at 2.40 Å and Mn at 2.48 Å beneath it as cut"]}, "method": {"name": "r²SCAN on a slab", "program": "dft", "known_error": "In our r²SCAN tests on four faces of Fe and Ni, work functions were 0.25 to 1.0 eV too low, and Fe's mean surface energy matched measurement; other magnets' are untested."}, "notes": ["The slab was started in the crystal's magnetic order, and no other was tried at the face.", "The surface stress is rough: in our test on one face of a metal, it went from 0.8 to 1.9 N/m with the mesh and the thickness.", "The moments are sizes, for each element's outermost atoms, however deep those lie. Each is within a sphere whose radius is about 0.4 of its atom's shortest bond, so a change in that bond at the face changes the value by that alone.", "The cut breaks 12.8 Mn–Ge (2.60 to 2.79 Å), 12.8 Mn–Rh (2.78 to 3.03 Å), 12.8 Rh–Ge (2.47 to 2.48 Å) and 8.6 Rh–Rh (2.93 Å) bonds per nm², for the two new faces together.", "The slab's two sides differ, so its energy and stress are their means, and any pair of numbers is in the order of the terminations.", "The slab is bare and stoichiometric. A learned potential (PET-OMat) chose its cut and starting positions, from which r²SCAN relaxed it, with its middle held. A reconstruction may have been missed, and no other thickness was tried.", "The remaining notes are on the crystal's structure and ground state.", "r²SCAN can give a metal moments that are too large, or that the real one lacks, and can choose the wrong order.", "r²SCAN's large moments on Mn made several metals' volumes over 5% too large in our tests."], "structure": {"cell": {"a": 7.172, "b": 11.254, "c": 6.553}, "sites": [["Mn", "4b", 0.25, 0.0072, 0], ["Mn", "4b", 0.25, 0.2163, 0.3717], ["Mn", "4b", 0.25, 0.6935, 0.8926], ["Rh", "4a", 0, 0, 0.3358], ["Rh", "8c", 0.0301, 0.6281, 0.223], ["Ge", "4b", 0.25, 0.0245, 0.5943], ["Ge", "8c", 0.0043, 0.6672, 0.5917]], "relaxed_in": "r²SCAN", "starting_structure": "a measured one from the Crystallography Open Database", "slab": {"atoms": 36, "thickness_A": 11.3, "surface_cell": {"a": 7.17, "b": 7.43, "gamma": 118.8}}}, "values": {"mean_surface_energy_J_per_m2": 1.83, "work_function_eV": [4.57, 4.46], "mean_tensile_surface_stress_averaged_over_directions_N_per_m": 2.3, "outer_atoms_move_out_from_slab_middle_A": [{"Rh": -0.2}, {"Ge": 0.04}], "moment_within_spheres_of_topmost_atoms_μB": [{"Mn": 4.07}, {"Mn": 4.1}], "their_moment_within_spheres_in_the_crystal_μB": [{"Mn": 3.93}, {"Mn": 3.87}]}, "ground_state": {"method": "r²SCAN", "program": "dft", "energy_above_hull_meV_per_atom": 0, "magnetic_order": "ferromagnetic"}, "notes_on_the_results": {"notes": ["Another cut of this face gives 1.75 J/m², as the mean of its two sides."]}, "run_times": {"this_property": ["The learned potential PET-OMat, first guess at the structure, which DFT may not use (18 atoms): 7 s on 4 vCPUs (Intel Xeon).", "The learned potential PET-OMat, screening and relaxations of candidate slabs, 4 runs (at most 96 atoms): from 54 s (1 face) to 3.5 min (13 faces) on 16 vCPUs (AMD EPYC), summing to 8.5 min.", "r²SCAN relaxation in a fixed cell, 5 runs (spin-polarised, cell with vacuum): from 3.0 min (36 atoms, 30 k-points, 5 steps) to 9.0 min (72 atoms, 15 k-points, 6 steps) on 16 vCPUs (AMD EPYC), summing to 28 min.", "r²SCAN single point, 10 runs (spin-polarised): from 2.4 min (36 atoms, 64 k-points, cell with vacuum) to 12 min (36 atoms, 495 k-points) on 16 vCPUs (AMD EPYC), summing to 62 min.", "Together these used 26 vCPU-hours.", "These runs were for 5 cuts of its faces together."]}}